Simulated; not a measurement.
{"formula": "CsBiCuBr5", "space_group": "C2/c", "property": "electric field gradients and quadrupole couplings", "method": {"name": "r²SCAN+rVV10", "program": "dft", "known_error": "In our tests on 74 crystals, 83 quadrupole couplings of various elements lay typically 10% from the measured ones, and within 25% four times in five, though small ones can be far off."}, "notes": ["The gradients are for atoms at rest. Vzz is the tensor's principal value of largest size. A coupling is the size of eQVzz/h, for the isotope's tabulated quadrupole moment Q (Stone, IAEA, INDC(NDS)-0833, 2021, and for Bi arXiv:2503.19488). A site's number counts its element's sites in the structure's order. The gradients are calculated with harder PAW data than usual, which can change the gradients at elements other than Bi by about a tenth.", "Spin–orbit coupling is left out, which can move the gradients at and beside Bi. In our tests it moved some heavy elements' by next to nothing, and Bi's in Bi₂Se₃ by over half.", "The remaining notes are on the crystal's structure and ground state.", "r²SCAN binds monovalent Cu in halides too weakly against divalent Cu and the metal, by 0.3 to 0.5 eV for each Cu atom in our tests against measurement. So it makes the real CuCl, CuBr and CuI unstable, and halides with less Cu too stable.", "r²SCAN+rVV10 puts Cu's and Ag's filled d levels too high, so such a compound's gap is typically 1 to 2 eV too narrow, and can close.", "With spin–orbit coupling a gap in r²SCAN+rVV10 is usually too narrow, so it needn't be nearer the real one than the gap without."], "values": {"sites": {"Cs": {"Vzz_1e21_V_per_m2": 7.65, "asymmetry": 0.13, "isotope": "133Cs", "quadrupole_coupling_size_MHz": 0.634, "highest_NQR_line_MHz": 0.136}, "Bi": {"Vzz_1e21_V_per_m2": 16.0, "asymmetry": 0.23, "Vzz_axis": "at 18° to its shortest bond (to Br)", "isotope": "209Bi", "quadrupole_coupling_size_MHz": 164, "highest_NQR_line_MHz": 27.1}, "Cu": {"Vzz_1e21_V_per_m2": -0.37, "asymmetry": 0.57, "isotope": "63Cu", "quadrupole_coupling_size_MHz": 1.98, "highest_NQR_line_MHz": 1.04}, "Br1": {"Vzz_1e21_V_per_m2": 27.0, "asymmetry": 0.55, "isotope": "79Br", "quadrupole_coupling_size_MHz": 201, "highest_NQR_line_MHz": 106}, "Br2": {"Vzz_1e21_V_per_m2": 23.6, "asymmetry": 0.56, "isotope": "79Br", "quadrupole_coupling_size_MHz": 176, "highest_NQR_line_MHz": 92.5}, "Br3": {"Vzz_1e21_V_per_m2": 27.7, "asymmetry": 0.39, "isotope": "79Br", "quadrupole_coupling_size_MHz": 207, "highest_NQR_line_MHz": 106}}}, "structure": {"cell": {"a": 9.313, "b": 12.527, "c": 10.387, "beta": 111.59}, "sites": [["Cs", "4e", 0, 0.3664, 0.25], ["Bi", "4a", 0, 0, 0], ["Cu", "4e", 0, 0.6934, 0.25], ["Br", "4e", 0, 0.0885, 0.25], ["Br", "8f", 0.112, 0.2091, 0.6095], ["Br", "8f", 0.1934, 0.411, 0.9388]], "relaxed_in": "r²SCAN+rVV10", "starting_structure": "a calculated one from the Alexandria database"}, "ground_state": {"method": "r²SCAN+rVV10", "program": "dft", "energy_above_hull_meV_per_atom": 62, "magnetic_order": "none"}, "notes_on_the_results": {"notes": ["By Löwdin's projections, Bi's p orbital along the axis of Vzz holds 0.64 electrons, and the two across it 0.69 each on average. These counts move charge from anions to cations, so they compare only between sites with like neighbours, and to about 0.03 electron. In our tests an imbalance of under 0.2 electron followed the gradient poorly."]}, "run_times": {"this_property": ["r²SCAN+rVV10 single point with electric field gradients (16 atoms, 84 k-points, 800 eV cutoff): 61 s on 16 vCPUs (Intel Xeon).", "r²SCAN+rVV10 single point (16 atoms, 84 k-points): 26 s on 16 vCPUs (Intel Xeon).", "Together these used 23 vCPU-minutes."]}}